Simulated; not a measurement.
{"material": "amorphous Ta₆₈Hf₃₂ oxide", "nominal_atomic_percent": {"Hf": 9.58, "O": 70.06, "Ta": 20.36}, "how_its_cells_were_made": "The learned potential PET-MAD-S 1.6 cooled 6 melts of about 98 atoms (starting temperature 4300 to 4500 K) at 95 to 99 K/ps, with its pressure corrected to DFT's, to 45% of their starting temperature, and then to 300 K in a few ps. VASP, in r²SCAN+rVV10 without spin, then relaxed each glass's atoms and volume at 0 K. Springs kept the hot anions from pairing. So fast a quench leaves more disorder than a real glass has, and the composition may really crystallise or unmix.", "cell": "Number 6 of 6. One cell's values scatter about the glass's.", "atoms_in_the_cell": {"Hf": 10, "O": 70, "Ta": 20}, "structure": {"method": "A learned potential's quench, last relaxed in r²SCAN+rVV10 by our DFT code.", "cubic_cell_side_angstrom": 11.06, "positions_angstrom": {"Hf": [[6.62, 3.93, 4.7], [1.2, 7.98, 10.77], [10.24, 7.18, 7.8], [3.66, 2.3, 4.97], [0.99, 6.76, 5.15], [1.02, 3.85, 7.34], [3.79, 7.94, 1.58], [2.47, 3.17, 10.33], [3.88, 5.76, 9.38], [6.82, 1.9, 9.55]], "O": [[10.8, 7.03, 1.05], [4.45, 0.67, 5.98], [5.79, 7.89, 1.17], [2.18, 10.14, 6.1], [7.62, 8.6, 4.21], [2.77, 0.42, 4.11], [1.75, 7.99, 1.74], [9.83, 9.06, 8.37], [9.58, 3.28, 4.21], [9.18, 8.79, 2.14], [6.33, 8.68, 9.47], [4.14, 4.15, 10.52], [10.54, 6.89, 3.69], [0.21, 5.57, 6.67], [5.43, 0.28, 10.17], [8.69, 7.91, 10.75], [3.94, 9.15, 3.13], [2.19, 2.94, 6.12], [3.04, 7.04, 10.72], [1.63, 9.11, 9.12], [4.76, 3.97, 5.38], [7.69, 5.73, 0.3], [6.91, 3.53, 2.75], [1.95, 1.11, 0.69], [0.09, 9.52, 0.52], [7.57, 2.42, 5.91], [2.81, 5.98, 5.24], [9.6, 0.52, 7.11], [9.13, 7.27, 6.13], [9.71, 0.3, 2.18], [6.79, 10.08, 6.87], [0.05, 1.05, 4.93], [7.18, 0.16, 2.39], [7.71, 10.87, 9.39], [8.78, 1.99, 9.17], [0.83, 4.9, 3.71], [3.54, 6.04, 2.37], [3.32, 1.51, 9.7], [0.79, 2.64, 9.08], [9.99, 4.46, 10.07], [0.89, 7.96, 6.8], [2.27, 4.59, 8.8], [1.72, 4.15, 0.91], [10.3, 3.03, 6.89], [1.32, 8.54, 4.22], [3.2, 3.15, 3.19], [7.05, 2.17, 0.44], [8.55, 6.22, 8.69], [11.05, 6.79, 9.64], [4.9, 5.2, 7.56], [1.01, 10.42, 2.57], [3.4, 9.64, 0.34], [4.08, 9.87, 8.14], [10.62, 0.43, 10.11], [8.18, 5.66, 3.98], [6.83, 3.78, 8.86], [3.33, 7.11, 7.8], [10.63, 2.26, 0.79], [4.61, 1.33, 1.54], [5.76, 1.9, 4.23], [6.13, 1.17, 7.77], [4.04, 8.34, 5.79], [8.29, 0.36, 4.86], [6.34, 7.19, 6.82], [5.85, 10.36, 4.54], [7.48, 4.99, 6.3], [9.69, 4.86, 1.6], [5.75, 6.16, 4.6], [5.86, 6.26, 9.6], [10.28, 9.72, 4.17]], "Ta": [[0.14, 0.33, 1.05], [0.0, 8.49, 2.53], [6.46, 0.69, 5.86], [2.36, 4.64, 2.56], [9.85, 4.98, 3.37], [7.52, 7.07, 5.25], [9.51, 1.92, 5.65], [3.73, 0.39, 0.13], [5.89, 10.21, 8.54], [6.36, 1.82, 2.14], [9.45, 10.81, 8.76], [6.93, 5.42, 8.05], [6.88, 7.4, 10.83], [2.56, 8.83, 7.56], [4.06, 9.99, 4.78], [10.26, 2.64, 10.09], [9.53, 6.13, 10.99], [8.52, 10.14, 3.31], [1.05, 10.58, 4.52], [4.5, 6.33, 6.04]]}}, "density": {"method": "The volume that VASP's r²SCAN+rVV10 gave after the learned potential's quench.", "known_error": "It was 4% from the measured density (root mean square) in 45 oxide glasses and dense films.", "g_per_cm3": 8.01}, "thermal_conductivity": {"method": "Calculated by the harmonic theory of Allen and Feldman, in r²SCAN+rVV10 without spin, by our plane-wave PAW DFT code. That relaxed the cell's atoms again at its volume, to 0.003 eV/Å, and found its force constants by perturbation theory, at 500 eV and Γ. They were interpolated to 4×4×4 wavevectors, with the long-ranged forces of the Born charges. A mode's diffusivity sums its couplings to the others by the heat flux, and we gave that sum's delta function a Gaussian's standard deviation of 1.1 meV, which is four spacings of the lower half of the modes. The modes have Bose–Einstein statistics, and the structure is frozen at every temperature. Anharmonicity, the long free paths of sound waves, any electrons' heat and a film's interfaces are left out.", "known_error": "It usually reads low, and it failed its check on films. For about 55 bulk oxide glasses at room temperature, it gave a median 0.8 of the measured value, and 0.65 to 1.1 for eight in ten. About a quarter of those were measured as diffusivities, which we multiplied by our own heat capacities. For 19 oxide and nitride films the median was 0.8 too, but that range was 0.5 to 1.6, and it predicted the changes between one laboratory's films no better than assuming none. In–Zn and In–Ga–Zn oxides read 0.45 to 0.75, and no oxide of Hf or Zr could be checked. Other temperatures are nearly unchecked, and the cold values can be much lower still, as Si₃N₄'s was at 100 K.", "cautions": ["Some of these results are doubtful; see the notes after them."], "at_300_k_w_per_m_k": 0.703, "along_x_y_and_z_at_300_k_w_per_m_k": [0.687, 0.716, 0.706], "by_temperature_w_per_m_k": {"100 K": 0.366, "150 K": 0.491, "200 K": 0.583, "250 K": 0.651, "300 K": 0.703, "400 K": 0.771, "500 K": 0.811, "600 K": 0.836}, "notes_on_the_results": {"cautions": ["In this cell, some interpolated modes away from Γ are imaginary, and are left out."]}}, "dielectric_response": {"method": "Perturbation theory in r²SCAN+rVV10 by our DFT code, on a shifted 2×2×2 mesh, with the ions' part from the harmonic modes at Γ. One soft mode can dominate that part in a cell.", "known_error": "These weren't themselves checked against measurements. In 356 oxide cells both constants were a median 2% above those of a method in VASP, whose static constant erred by about 25% against measured oxides. That one was 1.6 to 1.8 times too high for five of nine films with much La or Zr, and only 0.4 to 0.6 of the four highest measured constants, those of Nb₂O₅, SrTa₂O₆, LaLuO₃ and a bismuth borate.", "electronic_dielectric_constant": 4.27, "static_dielectric_constant": 19.0, "mean_born_charges_e": {"Hf": 5.31, "O": -2.46, "Ta": 5.96}}, "run_times": ["r²SCAN+rVV10 relaxation, perturbation theory with a field and Allen–Feldman sums in our DFT code (100 atoms): 602 s on 16 vCPUs (AMD EPYC)."]}